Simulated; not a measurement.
{"formula": "RuP3O9", "space_group": "P-1", "property": "vacancy", "of": {"defect": "O vacancy", "site": ["O", "2i", 0.3343, 0.8767, 0.0693], "charge": 0}, "method": {"name": "r²SCAN supercell, relaxed in a fixed cell", "program": "our DFT code", "known_error": "In 25 pure metals the vacancy's energy was 0.3 eV from the measured one on average and up to 1.1 eV off, and O's in twelve oxides 0.8 eV and up to 1.9; no alloy or metallic compound was checked, and of magnetic compounds only two oxides, whose O vacancies were 0.3 and 0.9 eV too high."}, "notes": ["It is in a ferrimagnetic supercell of 104 atoms that repeats every 11.7 Å.", "In the compound the chemical potential of O is at most its element's, and wherever it is lower, the vacancy costs less by as much.", "Only the neutral defect was calculated, though in a crystal with a gap a charged one may cost less.", "An element's sites are numbered in the order in which the structure lists them.", "The remaining notes are on the crystal's structure and ground state.", "r²SCAN can choose the wrong magnetic order, or give one to a crystal that really has none."], "caution": "Some of these results are doubtful; see the notes after them.", "structure": {"cell": {"a": 5.049, "b": 7.046, "c": 10.404, "alpha": 98.75, "beta": 92.12, "gamma": 91.81}, "sites": [["Ru", "1a", 0, 0, 0], ["Ru", "1g", 0, 0.5, 0.5], ["P", "2i", 0.2417, 0.3059, 0.2316], ["P", "2i", 0.473, 0.0498, 0.8214], ["P", "2i", 0.4982, 0.3372, 0.642], ["O", "2i", 0.0915, 0.2943, 0.3519], ["O", "2i", 0.0887, 0.2635, 0.1038], ["O", "2i", 0.1837, 0.077, 0.8447], ["O", "2i", 0.2048, 0.363, 0.6274], ["O", "2i", 0.3343, 0.8767, 0.0693], ["O", "2i", 0.339, 0.6623, 0.4744], ["O", "2i", 0.383, 0.5112, 0.2371], ["O", "2i", 0.4608, 0.859, 0.3052], ["O", "2i", 0.4888, 0.1709, 0.2319]], "relaxed_in": "r²SCAN", "starting_structure": "a calculated one from the Materials Project"}, "values": {"formation_energy_with_its_atom_put_in_its_element_eV": 3.43, "the_same_with_no_atom_moved_eV": 4.57, "element_as": "O₂ molecules", "change_of_net_moment_muB": 0.0}, "ground_state": {"method": "r²SCAN", "program": "our DFT code", "energy_above_hull_meV_per_atom": 0, "magnetic_order": "ferrimagnetic"}, "notes_on_the_results": {"notes": ["Those differ slightly, which adds to the error of any difference between the runs, and can by itself fail a check.", "Of the sites that DFT relaxed, the cheapest is O5.", "Relaxing moves the nearest atom, P, by 0.52 Å inwards. The distances that shorten by 0.4 Å or more, to under 3.6 Å, are 1 P–Ru from 3.25 to 2.35 Å, 1 O–Ru from 4.13 to 3.43 Å, 1 O–Ru from 4.45 to 3.54 Å, 1 O–P from 3.59 to 3.03 Å, 1 O–P from 4.06 to 3.44 Å, 1 O–P from 4.27 to 3.54 Å and 2 more, which may include new bonds. One further O atom moves by 0.8 Å.", "The crystal's gap in r²SCAN is 0.85 eV, and the vacancy leaves 1.0 empty states in it, about 0.5 eV above the valence band. Its filled levels lie in the valence band or near it, so any electrons that it frees lie that low, which doesn't rule out a deep donor.", "A learned potential (PET-OMat) gave DFT its first guesses, and found no other low minimum by pushing the atoms around this vacancy. From the undistorted crystal, DFT reached the same energy. Also relaxed: O1, 0.11 eV higher (its largest move is O's 0.52 Å and its shortest new contact is P–Ru at 2.37 Å); O2, 0.16 eV higher (its largest move is P's 0.50 Å and its shortest new contact is P–Ru at 2.38 Å); O3, 0.16 eV higher (its largest move is O's 0.55 Å and its shortest new contact is P–Ru at 2.32 Å); O4, 0.24 eV higher; O6, 0.34 eV higher; O9 from a pushed guess, 0.76 eV higher; O8, 0.76 eV higher; O9 from its first guess, 0.82 eV higher; O7, 0.94 eV higher.", "The remaining notes are on the crystal's structure and ground state.", "Only estimates put some other structures of this formula higher, so one may still be lower. They rest on stored DFT results in VASP's r²SCAN and VASP's r²SCAN+rVV10, shifted by a fit to the scale of our DFT code's r²SCAN. Only the shift depends on structures that a learned potential relaxed.", "Its opposed Ru moments are equal, as in an antiferromagnet, and it counts as ferrimagnetic only because no symmetry relates their sites.", "Without a U, the gap in r²SCAN of a compound with moments on an open d shell can be several times too narrow.", "The ground state leaves out spin–orbit coupling, which is strong on Ru, and can change or remove the moments, and with them the order and any gap."]}, "run_times": {"this_property": ["The learned potential PET-OMat, relaxations of a supercell with a vacancy (103 atoms, 9 defect positions): 6.1 min on 16 vCPUs (AMD EPYC).", "Our DFT code, r²SCAN relaxation in a fixed cell (103 atoms, 8 k-points, spin-polarised, 8 steps): 31 min on 16 vCPUs (AMD EPYC).", "Our DFT code, r²SCAN relaxation in a fixed cell, 19 runs (8 k-points, spin-polarised): from 1.9 min (103 atoms, 7 steps) to 4.3 min (103 atoms, 11 steps) on 16 vCPUs (AMD EPYC), summing to 52 min.", "Our DFT code, r²SCAN single point, 13 runs (spin-polarised): from 11 s (26 atoms, 32 k-points) to 4.7 min (103 atoms, 36 k-points) on 16 vCPUs (AMD EPYC), summing to 22 min.", "Together these used 30 vCPU-hours.", "Its runs, timed or not, include those on the perfect crystal, but not any shared ones behind its element's energy."]}}